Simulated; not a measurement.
{"formula": "PbTe", "space_group": "Fm-3m", "property": "relaxed structure and ground state", "method": {"name": "optB88-vdW", "program": "VASP 6.6.1", "in_general": "The crystal is relaxed with density functional theory in VASP, a plane-wave PAW code, using optB88-vdW, a nonlocal van der Waals functional, with spin. DFT starts from a learned potential's guess (PET-MAD or PET-OMat) where that lies near the starting structure, and from the starting structure too where the guess goes far. A few collinear magnetic orders are tried wherever a moment survives, and the relaxation keeps the starting symmetry unless such an order lowers it. All this is at 0 K, for perfectly ordered crystals, without zero-point energy, spin–orbit coupling or a Hubbard U. VASP gives the energies, forces and stresses, and our own optimiser moves the atoms and the cell, with the stress corrected for the finite cutoff.", "caveats": ["Spin–orbit coupling, which is left out, may narrow or close this gap. In our tests on 186 insulators with lead, pooled over methods from PBE and r²SCAN to hybrids and G₀W₀, it took 0.3 eV off the gap in the median, and up to 1.4."]}, "structure": {"cell": {"a": 6.555}, "sites": [["Pb", "4a", 0, 0, 0], ["Te", "4b", 0.5, 0.5, 0.5]], "relaxed_in": "optB88-vdW", "starting_structure": "a measured one from the Crystallography Open Database", "before_relaxation": {"space_group": "Fm-3m", "cell": {"a": 6.454}, "sites": [["Pb", "4a", 0, 0, 0], ["Te", "4b", 0.5, 0.5, 0.5]]}}, "values": {"volume_Å3_per_atom": 35.21, "density_g_per_cm3": 7.89, "formation_energy_eV_per_atom": -0.414, "band_gap_eV": 0.84, "least_direct_gap_eV": 0.84, "magnetic_order": "none"}, "measured": ["Measured at 298 K: a = 6.454 Å (Noda et al., Acta Crystallographica C, 1987; COD 9011358). The relaxed volume is 4.8% larger."], "notes_on_the_results": {"notes": ["Relaxed PbTe: space group Fm-3m, 2 atoms in the primitive cell, 35.21 Å³ per atom, 7.89 g/cm³", "Neighbours: Pb has 6 Te at 3.28 Å [PbTe₆ octahedron]. Te has 6 Pb at 3.28 Å.", "Formation energy: −0.414 eV per atom, from fcc Pb (space group Fm-3m) and trigonal Te (space group P3_121).", "Magnetism: no moments survive from a start with parallel spins.", "Band gap (optB88-vdW): 0.84 eV, direct, at L. Spin–orbit coupling, which is left out, may narrow or close this gap. In our tests on 186 insulators with lead, pooled over methods from PBE and r²SCAN to hybrids and G₀W₀, it took 0.3 eV off the gap in the median, and up to 1.4."]}, "run_times": {"this_calculation": ["VASP, optB88-vdW single point (2 atoms, 4×4×4 k-mesh, spin-polarised, light settings): 18 s on 16 vCPUs (AMD EPYC).", "The learned potential PET-OMat, finite-difference Hessian to precondition DFT's relaxation, 2 runs (2 atoms): 6 to 7 s each on 4 vCPUs (AMD EPYC).", "VASP, optB88-vdW relaxation, 2 runs (2 atoms, 3 steps): 32 s (7×7×7 k-mesh) and 34 s (5×5×5 k-mesh) on 16 vCPUs (AMD EPYC).", "VASP, optB88-vdW single point with band energies (2 atoms, 5×5×5 k-mesh, bands at 61 k-points): 38 s on 16 vCPUs (AMD EPYC).", "Together these used 33 vCPU-minutes."]}}